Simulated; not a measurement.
{"material": "amorphous SiO₂/largely crystalline HfO₂ with an oxide layer of 75% Ge and 25% Ba", "family": "dipole layers between amorphous silica and largely crystalline hafnia", "design": {"dopant": "Ba", "codopant": "Ge", "share": 75}, "added_cations_1e14_per_cm2": {"Ba": 1.81, "Ge": 5.44}, "method": "Learned potentials made this structure. NEP89 quenched the two films, and PET-MAD relaxed them, and then, with every mass set to 25 u, melted the middle of the stack at 5000 K, held it at 3200 K for 4.5 ps, cooled it to 1400 K in 9 ps and then to 100 K, and relaxed it. r²SCAN at 500 eV (PAW, Γ point, dipole correction) then relaxed it for up to 12 steps, towards 0.12 eV/Å. Atoms tagged 0 stayed where the potentials put them, and those tagged 2 moved as one body. The undoped stacks' and crystalline oxides' values were calculated beforehand in the DFT code, with the same PAW files. A threshold shift is the vacuum step of a blank, which is the same stack with a layer of HfO₂, less this stack's.", "check_against_measurements": "This method missed its check: for six elements, differences between mean shifts were 0.32 V off, where 0.25 was allowed and predicting no change gives 0.44. That supports a large change's direction, and not its size. The other quantities are unchecked. No measured shift was compared for Ba. No measured shift was compared for Ge.", "limits": "There is no silicon channel, gate metal or fixed charge, and the layer was put at the interface by hand. The potentials have no explicit long-range electrostatics. PET-MAD's energies favour large dipoles more than r²SCAN's do, so it probably exaggerates differences between layers. The slab's free faces can set its gap. The melt's height is fixed by an assumed volume for each oxide, which the added thickness mostly repeats.", "note": "This is one small glass. Its step scatters from glass to glass by 0.6 to 1.2 V, depending on the layer, so only the mean of many is a prediction. A state's shares are as the DFT code divides it among the atoms, and another division would give other shares.", "zero_of_the_shifts": "The blank only adds HfO₂ to HfO₂, which should shift nothing, yet its vacuum step lies 0.26 ± 0.05 V from that of the stack with no layer, for an unknown cause. So the zero of these shifts is unsure by about that much, and those from the blank were mostly more negative than the measured ones.", "threshold_shift_of_all_cells_V": {"mean": -0.513, "standard_error": 0.077, "cells": 126, "mean_from_the_stack_with_no_layer": -0.243}, "r2SCAN": {"vacuum_step_hafnia_less_silica_eV": 0.061, "slab_gap_eV": 3.563, "highest_filled_state_shares": {"O": 0.95, "Si": 0.0, "Hf": 0.04, "Ge": 0.01, "Ba": 0.0}, "lowest_empty_state_shares": {"O": 0.61, "Si": 0.12, "Hf": 0.01, "Ge": 0.26, "Ba": 0.01}, "threshold_shift_V": -1.89, "largest_force_left_eV_per_angstrom": 0.119, "dopants": {"Ba": {"effective_coordination_number": 5.94, "oxygen_bond_angstrom": 2.822, "share_of_its_oxygens_on_Si": 0.21, "share_of_its_oxygens_on_Hf": 0.79}, "Ge": {"effective_coordination_number": 4.12, "oxygen_bond_angstrom": 1.784, "share_of_its_oxygens_on_Si": 0.25, "share_of_its_oxygens_on_Hf": 0.71}}, "Si_O_Si_bridges": 44, "oxygens_on_one_Si": 8, "O_O_bonds": 0}, "structure_from_the_learned_potentials": {"cell_angstrom": [10.5, 10.5, 29.0], "elements": "O O Si O O Si O O O O Si Si O Si O O Si Si Si O Si O O O Si Si O O O O Si Si O O O O Si O O O O O Si O Si Si O Si O O O O Si O O O O O O O O Si O Si Si Si O O Si O O O O O Hf O O O O O O Hf Hf Hf Hf O Hf Hf O O O O O O O Hf O Hf O O O O O O Hf O Hf Hf O O Hf O Hf O O O O O Hf Hf Hf O O Hf O O O Hf O O O Hf Hf O O Hf O O O O Hf Hf O O Ge Ba Ge Ba O Ge O O O O O O O Ge Ge O O Ge O O O O", "tags": "1001110011011110011100101001010001101000000101000011000101100111111101012112212121111221111122222121122112221122212211111111222211122122121122221111111111111111111111", "positions_angstrom": [[9.948, 4.271, 11.612], [4.109, 6.675, 7.355], [1.584, 4.051, 7.878], [7.894, 9.636, 9.855], [7.354, 5.2, 11.04], [0.952, 3.78, 11.104], [2.352, 7.379, 5.602], [8.678, 5.124, 7.495], [3.705, 1.797, 10.218], [8.748, 3.659, 9.561], [1.629, 8.667, 6.322], [8.871, 4.909, 10.599], [9.614, 6.32, 10.18], [1.535, 9.39, 9.235], [7.437, 10.238, 12.353], [1.655, 8.47, 7.949], [7.398, 9.168, 8.411], [1.84, 5.854, 13.077], [8.553, 9.731, 11.34], [5.454, 7.712, 13.761], [3.836, 0.393, 6.18], [2.869, 3.189, 7.41], [3.49, 5.945, 13.228], [0.127, 3.354, 7.714], [4.466, 7.095, 12.631], [7.943, 5.652, 6.131], [7.91, 9.407, 5.311], [0.634, 8.586, 10.249], [6.96, 10.434, 7.491], [3.076, 9.704, 9.936], [5.672, 6.67, 7.775], [6.789, 10.482, 5.87], [5.194, 10.15, 5.63], [1.509, 0.503, 8.846], [0.896, 6.846, 12.163], [5.534, 3.272, 6.536], [10.33, 7.446, 11.127], [0.074, 8.82, 5.834], [6.182, 8.06, 8.471], [6.534, 6.389, 6.444], [7.602, 4.289, 5.259], [2.514, 9.981, 5.928], [3.943, 3.288, 6.181], [5.726, 0.566, 14.083], [9.007, 8.393, 6.037], [6.033, 0.513, 12.533], [3.984, 0.674, 7.786], [2.973, 6.073, 6.349], [8.116, 2.613, 7.162], [3.692, 1.853, 5.426], [0.974, 2.184, 11.304], [1.523, 4.178, 9.589], [9.042, 3.619, 8.01], [3.614, 4.779, 5.527], [7.008, 1.477, 5.226], [5.224, 6.592, 11.259], [8.846, 6.849, 5.484], [4.918, 4.042, 10.744], [1.783, 10.47, 12.395], [8.65, 8.45, 7.636], [5.913, 5.393, 8.743], [3.134, 0.797, 9.145], [9.426, 0.664, 18.185], [0.47, 0.96, 12.224], [4.566, 2.62, 11.453], [5.84, 5.314, 10.433], [9.13, 8.287, 11.808], [6.03, 1.884, 11.654], [7.038, 2.917, 5.996], [9.798, 0.263, 11.354], [1.665, 5.462, 7.1], [8.013, 2.294, 15.183], [0.518, 5.971, 23.768], [9.33, 6.062, 19.939], [2.664, 4.14, 19.64], [8.159, 7.712, 21.759], [5.438, 0.716, 21.954], [0.0, 6.283, 17.065], [8.203, 2.46, 23.713], [4.083, 9.448, 20.139], [0.513, 2.471, 23.773], [6.571, 0.94, 15.832], [2.808, 7.706, 19.65], [1.793, 7.158, 16.224], [4.969, 5.791, 18.012], [0.511, 9.473, 23.774], [6.911, 4.211, 23.34], [8.027, 7.808, 19.591], [9.296, 9.458, 20.12], [3.768, 2.572, 12.797], [1.318, 5.891, 14.591], [3.123, 6.029, 17.1], [8.159, 4.209, 21.755], [8.203, 9.457, 23.719], [5.438, 4.216, 21.95], [1.661, 7.722, 23.345], [0.188, 0.719, 21.957], [2.737, 0.657, 19.691], [2.908, 7.728, 21.758], [4.085, 2.408, 20.106], [3.949, 3.929, 18.1], [8.158, 0.708, 21.761], [5.438, 7.72, 21.952], [9.338, 2.399, 20.084], [5.358, 2.44, 18.369], [0.186, 7.721, 21.958], [4.323, 2.467, 22.24], [6.909, 7.712, 23.344], [6.452, 4.219, 17.975], [5.772, 6.523, 16.281], [1.659, 0.721, 23.348], [8.208, 5.956, 23.714], [9.574, 2.466, 22.242], [6.778, 6.248, 19.357], [5.762, 2.465, 23.768], [2.954, 9.473, 23.718], [3.353, 8.215, 15.447], [1.462, 5.969, 19.742], [7.761, 4.329, 19.574], [0.265, 9.537, 18.428], [0.147, 2.332, 18.406], [1.538, 9.478, 20.048], [8.883, 8.387, 17.835], [8.001, 0.795, 19.578], [2.909, 4.219, 21.754], [2.959, 5.971, 23.709], [2.956, 2.474, 23.716], [9.576, 5.965, 22.242], [4.495, 7.868, 18.331], [1.568, 2.387, 19.93], [4.011, 5.893, 20.014], [9.572, 9.468, 22.245], [6.908, 0.711, 23.345], [6.805, 2.529, 19.883], [5.765, 5.965, 23.764], [4.326, 5.968, 22.236], [8.619, 10.379, 15.566], [0.188, 4.216, 21.956], [1.704, 8.107, 18.06], [0.36, 8.98, 16.216], [1.664, 4.219, 23.343], [4.322, 9.469, 22.243], [5.761, 9.464, 23.771], [2.909, 0.725, 21.761], [9.147, 8.676, 16.022], [3.03, 3.173, 15.122], [5.072, 7.962, 15.53], [8.326, 5.13, 15.785], [1.814, 4.431, 12.296], [9.547, 1.429, 15.235], [6.711, 9.42, 19.399], [5.769, 9.39, 16.505], [1.442, 0.681, 18.095], [8.424, 7.5, 15.08], [1.216, 4.089, 18.158], [5.195, 2.268, 16.277], [9.236, 4.189, 18.219], [5.198, 9.483, 18.434], [3.219, 9.743, 11.8], [6.864, 1.037, 17.871], [4.867, 10.143, 11.797], [0.106, 5.491, 18.598], [4.295, 0.514, 18.258], [3.249, 8.091, 12.166], [0.142, 2.291, 16.251], [10.448, 1.34, 13.697]]}, "structure_after_r2SCAN": {"cell_angstrom": [10.5, 10.5, 29.0], "elements": "O O Si O O Si O O O O Si Si O Si O O Si Si Si O Si O O O Si Si O O O O Si Si O O O O Si O O O O O Si O Si Si O Si O O O O Si O O O O O O O O Si O Si Si Si O O Si O O O O O Hf O O O O O O Hf Hf Hf Hf O Hf Hf O O O O O O O Hf O Hf O O O O O O Hf O Hf Hf O O Hf O Hf O O O O O Hf Hf Hf O O Hf O O O Hf O O O Hf Hf O O Hf O O O O Hf Hf O O Ge Ba Ge Ba O Ge O O O O O O O Ge Ge O O Ge O O O O", "tags": "1001110011011110011100101001010001101000000101000011000101100111111101012112212121111221111122222121122112221122212211111111222211122122121122221111111111111111111111", "positions_angstrom": [[10.012, 4.209, 11.584], [4.109, 6.675, 7.355], [1.584, 4.051, 7.878], [7.917, 9.608, 9.848], [7.392, 5.171, 11.051], [1.009, 3.744, 11.033], [2.352, 7.379, 5.602], [8.678, 5.124, 7.495], [3.784, 1.771, 10.202], [8.739, 3.642, 9.555], [1.629, 8.667, 6.322], [8.909, 4.872, 10.609], [9.662, 6.27, 10.178], [1.6, 9.358, 9.257], [7.631, 10.322, 12.308], [1.655, 8.47, 7.949], [7.398, 9.168, 8.411], [1.985, 5.756, 12.962], [8.677, 9.708, 11.283], [5.658, 7.642, 13.596], [3.836, 0.393, 6.18], [2.869, 3.189, 7.41], [3.624, 5.898, 13.076], [0.127, 3.354, 7.714], [4.584, 7.081, 12.534], [7.943, 5.652, 6.131], [7.91, 9.407, 5.311], [0.742, 8.494, 10.247], [6.96, 10.434, 7.491], [3.179, 9.644, 9.866], [5.672, 6.67, 7.775], [6.789, 10.482, 5.87], [5.194, 10.15, 5.63], [1.553, 0.474, 8.9], [0.996, 6.76, 12.112], [5.534, 3.272, 6.536], [10.41, 7.386, 11.116], [0.074, 8.82, 5.834], [6.182, 8.06, 8.471], [6.534, 6.389, 6.444], [7.602, 4.289, 5.259], [2.514, 9.981, 5.928], [3.943, 3.288, 6.181], [5.721, 0.342, 13.94], [9.007, 8.393, 6.037], [6.151, 0.457, 12.424], [3.984, 0.674, 7.786], [2.973, 6.073, 6.349], [8.116, 2.613, 7.162], [3.692, 1.853, 5.426], [1.048, 2.15, 11.128], [1.556, 4.216, 9.543], [9.042, 3.619, 8.01], [3.614, 4.779, 5.527], [7.008, 1.477, 5.226], [5.276, 6.616, 11.124], [8.846, 6.849, 5.484], [4.964, 4.024, 10.764], [1.947, 10.465, 12.215], [8.65, 8.45, 7.636], [5.913, 5.393, 8.743], [3.178, 0.764, 9.163], [9.654, 0.527, 17.917], [0.609, 0.907, 12.051], [4.623, 2.593, 11.464], [5.883, 5.287, 10.415], [9.219, 8.259, 11.774], [6.103, 1.886, 11.647], [7.038, 2.917, 5.996], [9.963, 0.178, 11.167], [1.665, 5.462, 7.1], [8.146, 2.14, 14.919], [0.766, 5.82, 23.488], [9.578, 5.914, 19.672], [2.9, 3.99, 19.372], [8.407, 7.562, 21.479], [5.686, 0.566, 21.674], [0.22, 6.151, 16.824], [8.451, 2.31, 23.434], [4.332, 9.301, 19.86], [0.761, 2.32, 23.493], [6.721, 0.798, 15.603], [3.044, 7.553, 19.391], [2.019, 7.036, 16.014], [5.22, 5.638, 17.771], [0.759, 9.323, 23.495], [7.159, 4.061, 23.061], [8.274, 7.658, 19.324], [9.547, 9.306, 19.837], [3.813, 2.483, 12.791], [1.485, 5.706, 14.47], [3.353, 5.871, 16.828], [8.407, 4.059, 21.476], [8.451, 9.307, 23.44], [5.686, 4.066, 21.671], [1.909, 7.572, 23.066], [0.436, 0.568, 21.677], [2.97, 0.518, 19.415], [3.156, 7.577, 21.479], [4.322, 2.27, 19.828], [4.186, 3.783, 17.829], [8.406, 0.558, 21.481], [5.686, 7.569, 21.673], [9.568, 2.258, 19.812], [5.604, 2.301, 18.125], [0.434, 7.571, 21.679], [4.571, 2.317, 21.96], [7.157, 7.562, 23.064], [6.7, 4.079, 17.724], [5.999, 6.39, 16.042], [1.907, 0.571, 23.069], [8.456, 5.806, 23.434], [9.822, 2.316, 21.963], [7.026, 6.103, 19.088], [6.01, 2.314, 23.488], [3.202, 9.322, 23.439], [3.569, 8.114, 15.25], [1.706, 5.805, 19.479], [8.012, 4.17, 19.325], [0.502, 9.407, 18.154], [0.369, 2.193, 18.162], [1.785, 9.35, 19.769], [9.093, 8.241, 17.557], [8.235, 0.636, 19.311], [3.157, 4.069, 21.475], [3.207, 5.821, 23.429], [3.204, 2.324, 23.437], [9.824, 5.815, 21.962], [4.722, 7.716, 18.069], [1.801, 2.248, 19.665], [4.256, 5.739, 19.736], [9.82, 9.318, 21.966], [7.156, 0.561, 23.066], [7.05, 2.378, 19.626], [6.013, 5.815, 23.485], [4.574, 5.818, 21.957], [8.808, 10.229, 15.335], [0.436, 4.066, 21.677], [1.911, 7.941, 17.829], [0.586, 8.856, 15.957], [1.912, 4.069, 23.064], [4.57, 9.318, 21.964], [6.009, 9.314, 23.492], [3.157, 0.575, 21.482], [9.369, 8.529, 15.764], [3.077, 3.199, 15.214], [5.285, 7.854, 15.36], [8.494, 4.989, 15.577], [1.948, 4.356, 12.163], [9.684, 1.295, 15.037], [6.954, 9.266, 19.149], [6.006, 9.245, 16.31], [1.676, 0.548, 17.814], [8.69, 7.355, 14.785], [1.466, 3.935, 17.862], [5.412, 2.161, 16.05], [9.483, 4.036, 17.97], [5.431, 9.335, 18.206], [3.424, 9.742, 11.725], [7.082, 0.878, 17.618], [5.092, 10.069, 11.532], [0.347, 5.339, 18.338], [4.533, 0.368, 18.0], [3.366, 8.116, 12.174], [0.286, 2.187, 16.02], [10.569, 1.269, 13.503]]}, "run_times": ["melt and quench of 2 cells with the learned potential PET-MAD, 64 runs (166 atoms): 2,185 to 6,612 s each on 4 vCPUs (AMD EPYC, Intel Xeon).", "r²SCAN relaxation, 128 runs (166 atoms): 106 to 1,053 s each on 16 vCPUs (AMD EPYC, Intel Xeon).", "HSE06 single point, 4 runs (166 atoms): 388 to 528 s each on 16 vCPUs (AMD EPYC)."]}